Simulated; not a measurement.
{"formula": "InGa5Sn4", "space_group": "P4/mmm", "property": "electric field gradients and quadrupole couplings", "method": {"name": "r²SCAN", "program": "dft", "known_error": "In our tests on 74 crystals, 83 quadrupole couplings of various elements lay typically 10% from the measured ones, and within 25% four times in five, though small ones can be far off."}, "notes": ["Spin–orbit coupling is left out, which can move the gradients at and beside In and Sn. In our tests it moved some heavy elements' by next to nothing, and Bi's in Bi₂Se₃ by over half.", "The remaining notes are on the crystal's structure and ground state.", "r²SCAN puts grey tin, the reference for Sn, about 0.1 eV per atom too far below white tin, the metal (against the real difference in Mehl et al., arXiv:2010.07168). So a metal's formation energy can be about 0.1 eV too high for each Sn atom, as our fit to measured intermetallics also finds, with a wide scatter. That changes its energy above the hull only where elemental Sn is a competing phase."], "caution": "Some of these results are doubtful; see the notes after them.", "values": {"sites": null}, "structure": {"cell": {"a": 3.764, "c": 16.018}, "sites": [["In", "1a", 0, 0, 0], ["Ga", "1d", 0.5, 0.5, 0.5], ["Ga", "2h", 0.5, 0.5, 0.1036], ["Ga", "2h", 0.5, 0.5, 0.2989], ["Sn", "2g", 0, 0, 0.2], ["Sn", "2g", 0, 0, 0.3986]], "relaxed_in": "r²SCAN", "starting_structure": "a calculated one from the Alexandria database"}, "ground_state": {"method": "r²SCAN", "program": "dft", "energy_above_hull_meV_per_atom": 201, "magnetic_order": "none"}, "notes_on_the_results": {"notes": ["The gradients are for atoms at rest. Vzz is the tensor's principal value of largest size, in 10²¹ V/m², and η its asymmetry. C_Q is the size of eQVzz/h, for ⁶⁹Ga, which has spin 3/2 and Q = +171 mb (Stone, IAEA, INDC(NDS)-0833, 2021). A site's number counts its element's sites in the structure's order. None is given as a value, since a gradient at Ga didn't settle.", "The gradient at Ga1 didn't settle, since its Vzz of about +0.63 changes by 0.18 on a coarser mesh of k-points.", "The gradient at Ga2 didn't settle, since its Vzz of about +0.34 changes by 0.09 on a coarser mesh of k-points.", "The gradient at Ga3 didn't settle, since its Vzz of about +0.60 changes by 0.24 on a coarser mesh of k-points.", "Vzz at other sites: In −2.01, Sn1 +0.19, Sn2 +0.50. Vzz at Sn is unsure, since it changes much with the k-points.", "At another element's site that isn't called unsure, a coarser mesh of k-points may change the gradient by up to a quarter, or by 0.04 × 10²¹ V/m² where it is small."]}, "run_times": {"this_property": ["r²SCAN single point with electric field gradients, 2 runs (10 atoms): 14 s (864 k-points) and 20 s (1,734 k-points) on 16 vCPUs (AMD EPYC)."]}}